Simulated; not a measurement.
{"molecule": "FeCpMe(CO)", "what": "How carbonyl(cyclopentadienyl)(methyl)iron ionises, takes up an electron and breaks into ions, in the gas", "formula": "C7H8FeO", "ligands": {"Cp": "cyclopentadienyl", "Me": "methyl", "CO": "carbonyl"}, "about": "Each species is calculated as one molecule in vacuum, in its lowest form found. Molecules are chosen to fill series, and some have never been made.", "series": ["The ions of MCpMe(CO), in the gas", "The ions of FeCp(CO)X, in the gas", "Ions by the loss of Cp from MCpMe(CO), in the gas", "Ions by the loss of Cp from FeCp(CO)X, in the gas", "Ions by the loss of Me from MCpMe(CO), in the gas", "Ions by the loss of X from FeCp(CO)X, in the gas", "Ions by the loss of CO from MCpMe(CO), in the gas", "Ions by the loss of CO from FeCp(CO)X, in the gas"], "method": {"program": "PySCF 2.15.1, with density fitting. Our own code converges most of its orbitals, by direct minimisation, moves the atoms, and does some of its sums in a faster order.", "structures": "Relaxed in ωB97X-D3(BJ) and def2-TZVP (def2-SVP on C and H past 12 atoms), with core potentials beyond Kr, and with diffuse s and p functions for an anion. Differences of its forces gave the harmonic vibrations. Hirshfeld's charges and spins rest on spherical, spin-restricted Hartree–Fock atoms in their ground configurations, with fractional fillings.", "search": "A neutral's shapes, conformers and spins were searched with the learned potential OrbMol-v2, and then with DFT. Each ion was relaxed in its likely spins, first in def2-SVP, from the neutral's structure, from forms that the potential proposed and, with up to 8 atoms, from stretched and bent ones. It's the lowest form that any start reached, even if its bonds changed. Other isomers weren't searched for, and may lie lower.", "energies": "Differences of single points on those structures, with all electrons and scalar relativity (X2C), in x2c-TZVPPall with diffuse s, p and d functions (on H, x2c-TZVPall with a diffuse s). Each electronic state is the lowest found in ωB97X-D3(BJ), and the other methods start from it. Open shells are unrestricted, and so is a singlet where that was found to lower it. The main method is ωB97M-V, whose VV10 term is added after convergence, and B2GP-PLYP is a double hybrid. Each species has the spin that is lowest in ωB97M-V, unless all three other functionals put another lower. PBE0, and r²SCAN more so, tend to spread a hole or an extra electron too widely, which makes such ions too stable. An anion counts only if it holds its electron, in ωB97M-V and at its own structure, since the energy of one that doesn't depends on the basis.", "shared_terms": "Every method's value includes the same spin–orbit shift, from two-component X2C with Boettger's screening, in a split-valence basis, with 30% exact and 70% non-collinear Slater exchange, whose spin part is scaled where a transition metal's spin would otherwise change. In tests that scaling itself lowered a state by up to 0.14 eV (2% of an ionisation energy), and which states had it isn't recorded. The shift can also miss much of a degenerate level's lowering, which matters most in small radicals of heavy metals. Adiabatic values and thresholds are for 0 K, with the same unscaled zero-point energies. Vertical ones have none. An affinity is positive where the anion lies below the neutral.", "neutrals_whose_search_was_refined_in_PBE0-D3(BJ)_in_dft": ["FeCpMe(CO)", "Cp", "CH3", "CO"]}, "checks_against_measurements": ["On 24 measured vertical ionisation energies of transition metals' compounds (d⁰ and d¹⁰ halides and oxides, metallocenes and two carbonyls), ωB97M-V is off by a mean of 0.22 eV (2.3%), which passes the limit of 5% that was set beforehand, as do its trends. It had no case like this one, so this counts as unchecked.", "On 23 measured adiabatic ionisation energies of transition metals' compounds (small oxides, carbonyls, Cp compounds and three monofluorides), ωB97M-V is off by a mean of 0.22 eV (2.9%), which passes the limit of 5% that was set beforehand, as do its trends. It had no case like this one, so this counts as unchecked.", "On 36 measured adiabatic electron affinities of transition metals' compounds (mostly oxides and carbonyls, with only two halides), ωB97M-V is off by a mean of 0.20 eV (9.8%), which passes the limit of 12% that was set beforehand, as do its trends. It had no case like this one, so this counts as unchecked.", "On 14 measured vertical detachment energies (two thirds of them of metal halides' closed-shell anions), ωB97M-V is off by a mean of 0.13 eV (2.7%), but that is too few to judge. It gave no value for 1 more. Its mean signed error is -2.0%, and its largest is 0.22 eV. Its differences between related molecules are 17% off, and 5 of the 5 that are clearly not zero have the right sign. The other methods' mean errors are PBE0-D3(BJ) 11.1% on 14, r²SCAN-D4 15.0% on 14, B2GP-PLYP-D3(BJ) 5.4% on 14, CCSD(T) 1.2% on 14.", "On 16 measured thresholds of dissociative ionisation (of halomethanes, three hydrides and three carbonyls), ωB97M-V is off by a mean of 0.25 eV (2.1%), which passes the limit of 3% that was set beforehand, as do its trends. It had no case like this one, so this counts as unchecked.", "Vertical affinities and the other thresholds have no check of their own."], "check_of_the_search": "120 of these molecules, of up to 25 atoms, were drawn at random and calculated again from other starts, with twice the search. Of 63 main-group ones, 59 kept their ionisation energies and adiabatic affinity within 0.05 eV (about 0.5% of an ionisation energy), and in 1 a value changed by over 0.2 eV or only one search found the ion. Of 57 with a transition metal, 54 kept their ionisation energies and adiabatic affinity within 0.05 eV (about 0.5% of an ionisation energy), and in none a value changed by over 0.2 eV or only one search found the ion.", "check_in_a_second_code": "Psi4 1.11 repeated ωB97M-V's single points for 56 small molecules drawn at random, from its own first guess and with no search for the electronic state. Of 99 adiabatic ionisation energies and affinities, 88 agree within 0.02 eV (about 0.2% of an ionisation energy, or 1% of an affinity), and 9 differ by over 0.1 eV. In 8 of those Psi4's total energies are the higher, as they would be if it stopped in a higher state. The median difference is 0.3 meV. ", "doubts": ["Some of these results are doubtful; see the notes after them."], "ionisation": {"vertical_ionisation_energy": {"eV": {"ωB97M-V": 7.5, "PBE0-D3(BJ)": 7.34, "r²SCAN-D4": 7.41, "B2GP-PLYP-D3(BJ)": 7.73}, "agreement": "They agree on its sign, and span 0.39 eV (5% of ωB97M-V's).", "of_which_eV": {"spin–orbit": 0.0}}, "adiabatic_ionisation_energy": {"eV": {"ωB97M-V": 7.16, "PBE0-D3(BJ)": 7.07, "r²SCAN-D4": 7.24, "B2GP-PLYP-D3(BJ)": 7.5}, "agreement": "They agree on its sign, and span 0.43 eV (6% of ωB97M-V's).", "of_which_eV": {"zero-point": -0.03, "spin–orbit": 0.0}}, "the_ion's_relaxation_from_the_neutral's_structure_in_ωB97M-V_eV": -0.31, "the_orbital_that_is_emptied_in_ωB97M-V": {"percent_on": {"Fe 3d": 85, "C 2p": 6, "O 2p": 4}, "rms_radius_Å": 1.2, "without_that_electron_it_is_a": "quartet"}}, "attachment": {"vertical_electron_affinity": {"eV": {"ωB97M-V": 0.72, "PBE0-D3(BJ)": 0.69, "r²SCAN-D4": 0.96, "B2GP-PLYP-D3(BJ)": 0.18}, "agreement": "They agree on its sign, and span 0.78 eV (108% of ωB97M-V's).", "of_which_eV": {"spin–orbit": 0.0}}, "adiabatic_electron_affinity": {"eV": {"ωB97M-V": 0.95, "PBE0-D3(BJ)": 0.96, "r²SCAN-D4": 1.27, "B2GP-PLYP-D3(BJ)": 0.59}, "agreement": "They agree on its sign, and span 0.68 eV (72% of ωB97M-V's).", "of_which_eV": {"zero-point": 0.06, "spin–orbit": 0.0}}, "anion's_vertical_detachment_energy": {"eV": {"ωB97M-V": 1.12, "PBE0-D3(BJ)": 1.05, "r²SCAN-D4": 1.31, "B2GP-PLYP-D3(BJ)": 0.55}, "agreement": "They agree on its sign, and span 0.76 eV (68% of ωB97M-V's).", "of_which_eV": {"spin–orbit": 0.0}}, "the_ion's_relaxation_from_the_neutral's_structure_in_ωB97M-V_eV": -0.17, "the_extra_electron's_orbital_in_the_relaxed_anion_in_ωB97M-V": {"percent_on": {"Fe 3d": 84, "C 2p": 8, "Fe 4s": 6}, "rms_radius_Å": 1.2, "without_that_electron_it_is_a": "triplet"}}, "breaking": {"a_threshold_is": "The least energy that an electron has to bring, for two parts at rest in their lowest forms. An ion can appear later than that, since no barrier or rate of breaking is calculated, and attachment happens only at the molecule's resonances, which aren't calculated either. A negative threshold means that the step gives out energy. To break a bond into neutrals or an ion pair, an electron usually has to excite the molecule first, which can take several eV more than the energy given. Only the breaks that are listed were calculated, and another, such as one within a ligand or the loss of H2 or HX, may need less.", "breaks": [{"parts": [{"species": "FeMe(CO)", "name": "carbonyl(methyl)iron", "spins": {"FeMe(CO)": "quartet", "FeMe(CO)⁺": "quintet", "FeMe(CO)⁻": "triplet"}, "in_ωB97M-V_eV": {"adiabatic ionisation energy": 7.23, "adiabatic electron affinity": 0.89}}, {"species": "Cp", "name": "cyclopentadienyl radical", "spins": {"Cp": "doublet", "Cp⁺": "triplet", "Cp⁻": "singlet"}, "in_ωB97M-V_eV": {"adiabatic ionisation energy": 8.32, "adiabatic electron affinity": 1.78}}], "thresholds": [{"bond dissociation energy at 0 K": "FeCpMe(CO) → FeMe(CO) + Cp", "eV": {"ωB97M-V": 3.0, "PBE0-D3(BJ)": 2.84, "r²SCAN-D4": 3.18, "B2GP-PLYP-D3(BJ)": 2.95}, "agreement": "They agree on its sign, and span 0.34 eV (11% of ωB97M-V's).", "of_which_eV": {"zero-point": -0.23, "spin–orbit": 0.0}}, {"dissociative ionisation": "e⁻ + FeCpMe(CO) → FeMe(CO)⁺ + Cp + 2 e⁻", "eV": {"ωB97M-V": 10.23, "PBE0-D3(BJ)": 10.24, "r²SCAN-D4": 10.92, "B2GP-PLYP-D3(BJ)": 10.55}, "agreement": "They agree on its sign, and span 0.69 eV (7% of ωB97M-V's).", "of_which_eV": {"zero-point": -0.24, "spin–orbit": 0.0}, "dissociation_energy_of_FeCpMe(CO)⁺_into_these_in_ωB97M-V_eV": 3.07}, {"dissociative ionisation": "e⁻ + FeCpMe(CO) → FeMe(CO) + Cp⁺ + 2 e⁻", "eV": {"ωB97M-V": 11.32, "PBE0-D3(BJ)": 11.08, "r²SCAN-D4": 11.38, "B2GP-PLYP-D3(BJ)": 11.14}, "agreement": "They agree on its sign, and span 0.30 eV (3% of ωB97M-V's).", "of_which_eV": {"zero-point": -0.15, "spin–orbit": 0.0}, "dissociation_energy_of_FeCpMe(CO)⁺_into_these_in_ωB97M-V_eV": 4.16}, {"dissociative attachment": "e⁻ + FeCpMe(CO) → FeMe(CO)⁻ + Cp", "eV": {"ωB97M-V": 2.11, "PBE0-D3(BJ)": 1.99, "r²SCAN-D4": 2.22, "B2GP-PLYP-D3(BJ)": 2.62}, "agreement": "They agree on its sign, and span 0.63 eV (30% of ωB97M-V's).", "of_which_eV": {"zero-point": -0.25, "spin–orbit": 0.0}, "dissociation_energy_of_FeCpMe(CO)⁻_into_these_in_ωB97M-V_eV": 3.06}, {"dissociative attachment": "e⁻ + FeCpMe(CO) → FeMe(CO) + Cp⁻", "eV": {"ωB97M-V": 1.22, "PBE0-D3(BJ)": 1.11, "r²SCAN-D4": 1.5, "B2GP-PLYP-D3(BJ)": 1.12}, "agreement": "They agree on its sign, and span 0.39 eV (32% of ωB97M-V's).", "of_which_eV": {"zero-point": -0.22, "spin–orbit": 0.0}, "dissociation_energy_of_FeCpMe(CO)⁻_into_these_in_ωB97M-V_eV": 2.17}, {"ion pair": "e⁻ + FeCpMe(CO) → FeMe(CO)⁺ + Cp⁻ + e⁻", "eV": {"ωB97M-V": 8.45, "PBE0-D3(BJ)": 8.51, "r²SCAN-D4": 9.24, "B2GP-PLYP-D3(BJ)": 8.71}, "agreement": "They agree on its sign, and span 0.79 eV (9% of ωB97M-V's).", "of_which_eV": {"zero-point": -0.24, "spin–orbit": 0.0}}]}, {"parts": [{"species": "FeCp(CO)", "name": "carbonyl(cyclopentadienyl)iron", "spins": {"FeCp(CO)": "quartet", "FeCp(CO)⁺": "quintet", "FeCp(CO)⁻": "triplet"}, "in_ωB97M-V_eV": {"adiabatic ionisation energy": 6.94, "adiabatic electron affinity": 0.55}}, {"species": "CH3", "name": "methyl radical", "spins": {"CH3": "doublet", "CH3⁺": "singlet", "CH3⁻": "singlet"}, "in_ωB97M-V_eV": {"adiabatic ionisation energy": 9.74, "adiabatic electron affinity": 0.05}}], "thresholds": [{"bond dissociation energy at 0 K": "FeCpMe(CO) → FeCp(CO) + CH3", "eV": {"ωB97M-V": 1.88, "PBE0-D3(BJ)": 1.73, "r²SCAN-D4": 1.87, "B2GP-PLYP-D3(BJ)": 2.21}, "agreement": "They agree on its sign, and span 0.48 eV (26% of ωB97M-V's).", "of_which_eV": {"zero-point": -0.19, "spin–orbit": 0.0}}, {"dissociative ionisation": "e⁻ + FeCpMe(CO) → FeCp(CO)⁺ + CH3 + 2 e⁻", "eV": {"ωB97M-V": 8.83, "PBE0-D3(BJ)": 8.79, "r²SCAN-D4": 9.28, "B2GP-PLYP-D3(BJ)": 9.06}, "agreement": "They agree on its sign, and span 0.49 eV (6% of ωB97M-V's).", "of_which_eV": {"zero-point": -0.21, "spin–orbit": 0.0}, "dissociation_energy_of_FeCpMe(CO)⁺_into_these_in_ωB97M-V_eV": 1.67}, {"dissociative ionisation": "e⁻ + FeCpMe(CO) → FeCp(CO) + CH3⁺ + 2 e⁻", "eV": {"ωB97M-V": 11.62, "PBE0-D3(BJ)": 11.72, "r²SCAN-D4": 12.02, "B2GP-PLYP-D3(BJ)": 11.99}, "agreement": "They agree on its sign, and span 0.40 eV (3% of ωB97M-V's).", "of_which_eV": {"zero-point": -0.14, "spin–orbit": 0.0}, "dissociation_energy_of_FeCpMe(CO)⁺_into_these_in_ωB97M-V_eV": 4.46}, {"dissociative attachment": "e⁻ + FeCpMe(CO) → FeCp(CO)⁻ + CH3", "eV": {"ωB97M-V": 1.34, "PBE0-D3(BJ)": 1.16, "r²SCAN-D4": 1.01, "B2GP-PLYP-D3(BJ)": 1.3}, "agreement": "They agree on its sign, and span 0.33 eV (25% of ωB97M-V's).", "of_which_eV": {"zero-point": -0.24, "spin–orbit": 0.0}, "dissociation_energy_of_FeCpMe(CO)⁻_into_these_in_ωB97M-V_eV": 2.29}, {"dissociative attachment": "e⁻ + FeCpMe(CO) → FeCp(CO) + CH3⁻", "eV": {"ωB97M-V": 1.83, "PBE0-D3(BJ)": 1.8, "r²SCAN-D4": 2.0, "B2GP-PLYP-D3(BJ)": 2.26}, "agreement": "They agree on its sign, and span 0.46 eV (25% of ωB97M-V's).", "of_which_eV": {"zero-point": -0.22, "spin–orbit": 0.0}, "dissociation_energy_of_FeCpMe(CO)⁻_into_these_in_ωB97M-V_eV": 2.78}, {"ion pair": "e⁻ + FeCpMe(CO) → FeCp(CO)⁺ + CH3⁻ + e⁻", "eV": {"ωB97M-V": 8.77, "PBE0-D3(BJ)": 8.86, "r²SCAN-D4": 9.41, "B2GP-PLYP-D3(BJ)": 9.11}, "agreement": "They agree on its sign, and span 0.64 eV (7% of ωB97M-V's).", "of_which_eV": {"zero-point": -0.24, "spin–orbit": 0.0}}]}, {"parts": [{"species": "FeCpMe", "name": "(cyclopentadienyl)(methyl)iron", "spins": {"FeCpMe": "quintet"}, "notes": ["Its ions weren't calculated here."]}, {"species": "CO", "name": "carbon monoxide", "spins": {"CO": "singlet", "CO⁺": "doublet"}, "in_ωB97M-V_eV": {"adiabatic ionisation energy": 14.21}, "notes": ["No form of CO⁻ was found that holds its electron and lies less than 1 eV above CO, in ωB97X-D3(BJ) and without zero-point energy."]}], "thresholds": [{"bond dissociation energy at 0 K": "FeCpMe(CO) → FeCpMe + CO", "eV": {"ωB97M-V": 0.54, "PBE0-D3(BJ)": 0.72, "r²SCAN-D4": 1.44, "B2GP-PLYP-D3(BJ)": 0.9}, "agreement": "They agree on its sign, and span 0.90 eV (167% of ωB97M-V's).", "of_which_eV": {"zero-point": -0.16, "spin–orbit": 0.0}}, {"dissociative ionisation": "e⁻ + FeCpMe(CO) → FeCpMe + CO⁺ + 2 e⁻", "eV": {"ωB97M-V": 14.75, "PBE0-D3(BJ)": 14.7, "r²SCAN-D4": 15.27, "B2GP-PLYP-D3(BJ)": 14.92}, "agreement": "They agree on its sign, and span 0.57 eV (4% of ωB97M-V's).", "of_which_eV": {"zero-point": -0.15, "spin–orbit": 0.0}, "dissociation_energy_of_FeCpMe(CO)⁺_into_these_in_ωB97M-V_eV": 7.59}]}], "notes": ["Some or all of the channels that give an ion of FeCpMe are missing here, and they may need much less than those given."]}, "structures": [{"species": "FeCpMe(CO)", "spin": "triplet", "⟨S²⟩_in_ωB97M-V": 2.05, "spins_relaxed": ["singlet", "triplet"], "electronic_energies_of_other_low_spins_over_this_one_eV": {"singlet": {"ωB97M-V": 0.42, "PBE0-D3(BJ)": 0.41, "r²SCAN-D4": 0.25, "B2GP-PLYP-D3(BJ)": 0.54, "note": "This is a mixture of spins (⟨S²⟩ is 0.86 in ωB97M-V), so the pure singlet's gap may differ much. It's probably about twice as large."}}, "in_ωB97X-D3(BJ)": {"parts": [{"part": "Fe", "count": 1, "Hirshfeld_charge_e": 0.17, "Hirshfeld_spin": 1.99}, {"part": "Cp", "count": 1, "distances_Å": {"Fe–C": [2.138, 2.139, 2.215, 2.215, 2.217]}, "Hirshfeld_charge_e": -0.01, "Hirshfeld_spin": 0.07}, {"part": "Me", "count": 1, "distances_Å": {"Fe–C": 1.976}, "Hirshfeld_charge_e": -0.18, "Hirshfeld_spin": -0.03}, {"part": "CO", "count": 1, "distances_Å": {"Fe–C": 1.81}, "Hirshfeld_charge_e": 0.02, "Hirshfeld_spin": -0.03}], "angles_degrees": {"C–Fe–C": [94], "C–Fe–Cp": [131, 135]}, "zero_point_energy_eV": 3.511, "atoms_Å": "Fe 0.000 0.000 0.000; C 2.158 -0.208 -0.466; C 1.995 -0.163 0.948; C 1.205 -1.278 1.351; C 0.811 -1.971 0.178; C 1.402 -1.305 -0.951; H 2.721 0.507 -1.066; H 2.430 0.582 1.614; H 0.918 -1.520 2.374; H 0.184 -2.861 0.133; H 1.298 -1.609 -1.992; C -1.629 -0.335 -1.066; H -2.521 -0.355 -0.413; H -1.577 -1.292 -1.610; H -1.784 0.475 -1.801; C -0.603 1.586 0.630; O -0.994 2.585 1.017"}}, {"species": "FeCpMe(CO)⁺", "spin": "quartet", "⟨S²⟩_in_ωB97M-V": 3.86, "spins_relaxed": ["doublet", "quartet", "sextet"], "electronic_energies_of_other_low_spins_over_this_one_eV": {"doublet": {"ωB97M-V": 0.19, "PBE0-D3(BJ)": 0.34, "r²SCAN-D4": 0.04, "B2GP-PLYP-D3(BJ)": -0.02}}, "starts_relaxed": {"by the learned potential": 72, "by DFT": 7}, "in_ωB97X-D3(BJ)": {"parts": [{"part": "Fe", "count": 1, "Hirshfeld_charge_e": 0.37, "Hirshfeld_spin": 2.9}, {"part": "Cp", "count": 1, "distances_Å": {"Fe–C": [2.111, 2.111, 2.237, 2.237, 2.27]}, "Hirshfeld_charge_e": 0.36, "Hirshfeld_spin": 0.11}, {"part": "Me", "count": 1, "distances_Å": {"Fe–C": 1.946}, "Hirshfeld_charge_e": 0.02, "Hirshfeld_spin": -0.04}, {"part": "CO", "count": 1, "distances_Å": {"Fe–C": 2.021}, "Hirshfeld_charge_e": 0.25, "Hirshfeld_spin": 0.03}], "angles_degrees": {"C–Fe–C": [104], "C–Fe–Cp": [123, 133]}, "zero_point_energy_eV": 3.48, "atoms_Å": "Fe 0.000 0.000 0.000; C 2.197 -0.159 -0.388; C 2.023 -0.099 1.026; C 1.218 -1.199 1.443; C 0.838 -1.917 0.284; C 1.453 -1.264 -0.865; H 2.775 0.541 -0.993; H 2.452 0.658 1.686; H 0.922 -1.426 2.468; H 0.227 -2.820 0.248; H 1.377 -1.599 -1.901; C -1.592 -0.363 -1.057; H -2.443 -0.345 -0.355; H -1.542 -1.331 -1.573; H -1.674 0.459 -1.789; C -0.381 1.805 0.825; O -0.569 2.805 1.294"}}, {"species": "FeCpMe(CO)⁻", "spin": "doublet", "⟨S²⟩_in_ωB97M-V": 0.81, "spins_relaxed": ["doublet", "quartet"], "electronic_energies_of_other_low_spins_over_this_one_eV": {"quartet": {"ωB97M-V": 0.35, "PBE0-D3(BJ)": 0.23, "r²SCAN-D4": 0.71, "B2GP-PLYP-D3(BJ)": 0.01}}, "starts_relaxed": {"by the learned potential": 48, "by DFT": 4}, "in_ωB97X-D3(BJ)": {"parts": [{"part": "Fe", "count": 1, "Hirshfeld_charge_e": -0.01, "Hirshfeld_spin": 1.14}, {"part": "Cp", "count": 1, "distances_Å": {"Fe–C": [2.15, 2.152, 2.155, 2.195, 2.214]}, "Hirshfeld_charge_e": -0.38, "Hirshfeld_spin": 0.02}, {"part": "Me", "count": 1, "distances_Å": {"Fe–C": 2.017}, "Hirshfeld_charge_e": -0.32, "Hirshfeld_spin": 0.0}, {"part": "CO", "count": 1, "distances_Å": {"Fe–C": 1.713}, "Hirshfeld_charge_e": -0.3, "Hirshfeld_spin": -0.15}], "angles_degrees": {"C–Fe–C": [95], "C–Fe–Cp": [130, 135]}, "zero_point_energy_eV": 3.448, "atoms_Å": "Fe 0.000 0.000 0.000; C 1.977 0.614 0.729; C 2.074 0.395 -0.666; C 1.140 1.271 -1.306; C 0.508 2.072 -0.307; C 1.011 1.642 0.957; H 2.513 0.060 1.502; H 2.708 -0.341 -1.162; H 0.961 1.334 -2.380; H -0.228 2.857 -0.482; H 0.701 2.017 1.933; C -0.933 -0.744 1.626; H -1.448 -1.718 1.539; H -0.228 -0.812 2.480; H -1.704 0.006 1.907; C -0.829 -1.011 -1.106; O -1.372 -1.703 -1.887"}}], "notes_on_the_results": {"doubts": ["The methods disagree on the spin of FeCpMe(CO)⁺: the doublet is lower in B2GP-PLYP-D3(BJ), by up to 0.02 eV. The relaxed FeCpMe(CO)⁺ is taken as the quartet in every method.", "In the reference determinant of B2GP-PLYP-D3(BJ), FeCpMe(CO)⁺ is a mixture of spins (⟨S²⟩ is 4.19, against 3.75 for a pure quartet), which makes B2GP-PLYP-D3(BJ) less sure.", "In the reference determinant of B2GP-PLYP-D3(BJ), FeCpMe(CO)⁻ is a mixture of spins (⟨S²⟩ is 1.41, against 0.75 for a pure doublet), which makes B2GP-PLYP-D3(BJ) less sure.", "In the reference determinant of B2GP-PLYP-D3(BJ), FeMe(CO) is a mixture of spins (⟨S²⟩ is 4.11, against 3.75 for a pure quartet), which makes B2GP-PLYP-D3(BJ) less sure.", "In ωB97M-V, FeMe(CO)⁻ is a mixture of spins (⟨S²⟩ is 2.58, against 2.00 for a pure triplet), and no energy is corrected for that.", "In the reference determinant of B2GP-PLYP-D3(BJ), FeCp(CO) is a mixture of spins (⟨S²⟩ is 4.20, against 3.75 for a pure quartet), which makes B2GP-PLYP-D3(BJ) less sure.", "The methods disagree on the spin of FeCp(CO)⁺: the triplet is lower in r²SCAN-D4, by up to 0.03 eV. The relaxed FeCp(CO)⁺ is taken as the quintet in every method.", "In ωB97M-V, FeCp(CO)⁻ is a mixture of spins (⟨S²⟩ is 2.39, against 2.00 for a pure triplet), and no energy is corrected for that.", "FeCpMe keeps 1 imaginary mode, of up to 100i cm⁻¹, which pushing the atoms that way didn't remove.", "In the reference determinant of B2GP-PLYP-D3(BJ), FeCpMe(CO)⁺ at the neutral's structure is a mixture of spins (⟨S²⟩ is 4.11, against 3.75 for a pure quartet), which makes B2GP-PLYP-D3(BJ) less sure.", "In the reference determinant of B2GP-PLYP-D3(BJ), FeCpMe(CO)⁻ at the neutral's structure is a mixture of spins (⟨S²⟩ is 1.46, against 0.75 for a pure doublet), which makes B2GP-PLYP-D3(BJ) less sure."]}, "run_times": ["ωB97X-D3(BJ) relaxations of a neutral species, with its vibrations, and its single points in four functionals and with spin–orbit coupling, and its ions at that structure, its Hartree–Fock orbitals and its dipole in small fields, in PySCF, 2 runs (13 to 17 atoms): 1,801 to 2,529 s each on 8 vCPUs (AMD EPYC).", "search over the ions' shapes, conformers and spins, with the learned potential OrbMol-v2, 5 runs (4 to 17 atoms): 24 to 236 s each on 4 vCPUs (AMD EPYC).", "ωB97X-D3(BJ) relaxations of a cation, with its vibrations, and its single points in four functionals and with spin–orbit coupling, in PySCF, 2 runs (13 to 17 atoms): 1,458 to 1,836 s each on 8 vCPUs (AMD EPYC).", "ωB97X-D3(BJ) relaxations of an anion, with its vibrations, and its single points in four functionals and with spin–orbit coupling, in PySCF, 2 runs (13 to 17 atoms): 1,897 to 2,439 s each on 8 vCPUs (AMD EPYC).", "search over shapes, conformers and spins, with the learned potential OrbMol-v2, 3 runs (7 to 15 atoms): 51 to 100 s each on 4 vCPUs (AMD EPYC).", "ωB97X-D3(BJ) relaxations of a neutral species, with its vibrations, and its single points in four functionals and with spin–orbit coupling, and its ions at that structure, its Hartree–Fock orbitals and its dipole in small fields, in PySCF, 4 runs (2 to 10 atoms): 21 to 982 s each on 4 vCPUs (AMD EPYC).", "ωB97X-D3(BJ) relaxations of a cation, with its vibrations, and its single points in four functionals and with spin–orbit coupling, in PySCF, 4 runs (2 to 10 atoms): 17 to 815 s each on 4 vCPUs (AMD EPYC).", "ωB97X-D3(BJ) relaxations of an anion, with its vibrations, and its single points in four functionals and with spin–orbit coupling, in PySCF, 3 runs (4 to 10 atoms): 29 to 873 s each on 4 vCPUs (AMD EPYC).", "ωB97X-D3(BJ) relaxations of a neutral species, with its vibrations, and its single points in four functionals and with spin–orbit coupling, in PySCF (15 atoms): 506 s on 8 vCPUs (AMD EPYC).", "ωB97X-D3(BJ) relaxations of an anion, in PySCF (2 atoms): 14 s on 4 vCPUs (AMD EPYC)."]}